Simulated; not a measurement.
{"series": "an adatom's exchange into the top layer, as the crystal changes (dopant: Sc; its sublattice: cation sites; face: (10-10); cover: none)", "what_changes": "the crystal", "about": "These values are gathered from the members' own records, and the series may have further members that aren't given here. A pair of members is compared in the methods that have both. The methods disagree on it if two put it in opposite orders, each by more than any stated margin, and it's otherwise too close to tell if one is within that margin. Signs are counted likewise. A percentage is null where the mean size is within the margin. Agreement between methods doesn't show that they're right.", "quantities": [{"quantity": "the barrier from the lowest earlier minimum on the surface to the saddle, in eV", "methods_and_checks": ["Plane-wave PAW DFT on slabs in the DFT code, with no zero-point terms. A learned potential proposed the structures, r²SCAN+rVV10 converged them, and any other method is a single point on those. This sort of step hasn't been checked against measurements. Where 17 of our saddles' energies from the gas were set against experiments, mostly for small molecules on silicon and metals, r²SCAN+rVV10 was off by 0.38 eV on average (70% of their mean size), and too low in 16. On the same structures the error was 0.30 eV (55%) in rev-vdW-DF2, 0.28 eV (51%) in RPBE. RPBE has no dispersion term, so can put a state that dispersion binds, as it does a large adsorbed molecule, far too high. The methods' agreement is therefore also counted without it."], "members": [{"member": "AlN", "note": "Its own record lists a doubt. ", "r²SCAN+rVV10": 1.73, "HSE06-D3(BJ)": 1.56, "rev-vdW-DF2": 1.56, "RPBE": 1.54}, {"member": "GaN", "r²SCAN+rVV10": 0.4, "HSE06-D3(BJ)": 0.38, "rev-vdW-DF2": 0.39, "RPBE": 0.39}, {"member": "InN", "note": "The program warned of one of its states in HSE06-D3(BJ).", "r²SCAN+rVV10": 0.25, "HSE06-D3(BJ)": 0.21, "rev-vdW-DF2": 0.25, "RPBE": 0.26}], "agreement": {"margin": 0.03, "all methods but RPBE": {"on_each_member's_sign": {"agree": 3, "disagree": 0}, "on_each_pair's_order": {"agree": 3, "disagree": 0}}, "all methods": {"on_each_member's_sign": {"agree": 3, "disagree": 0}, "on_each_pair's_order": {"agree": 3, "disagree": 0}}, "HSE06-D3(BJ) against r²SCAN+rVV10": {"on_each_member's_sign": {"agree": 3, "disagree": 0}, "on_each_pair's_order": {"agree": 3, "disagree": 0}, "mean_difference": -0.0767, "mean_absolute_difference_as_percent_of_the_mean_size": 9.7, "mean_absolute_difference_in_changes_between_members_as_percent_of_their_mean_size": 10.1}, "rev-vdW-DF2 against r²SCAN+rVV10": {"on_each_member's_sign": {"agree": 3, "disagree": 0}, "on_each_pair's_order": {"agree": 3, "disagree": 0}, "mean_difference": -0.06, "mean_absolute_difference_as_percent_of_the_mean_size": 7.6, "mean_absolute_difference_in_changes_between_members_as_percent_of_their_mean_size": 11.5}, "RPBE against r²SCAN+rVV10": {"on_each_member's_sign": {"agree": 3, "disagree": 0}, "on_each_pair's_order": {"agree": 3, "disagree": 0}, "mean_difference": -0.0633, "mean_absolute_difference_as_percent_of_the_mean_size": 8.8, "mean_absolute_difference_in_changes_between_members_as_percent_of_their_mean_size": 13.5}}}, {"quantity": "the largest rise on the whole way from the reactants to the products, any desorption included, in eV", "methods_and_checks": ["Plane-wave PAW DFT on slabs in the DFT code, with no zero-point terms. A learned potential proposed the structures, r²SCAN+rVV10 converged them, and any other method is a single point on those. This sort of step hasn't been checked against measurements. Where 17 of our saddles' energies from the gas were set against experiments, mostly for small molecules on silicon and metals, r²SCAN+rVV10 was off by 0.38 eV on average (70% of their mean size), and too low in 16. On the same structures the error was 0.30 eV (55%) in rev-vdW-DF2, 0.28 eV (51%) in RPBE. RPBE has no dispersion term, so can put a state that dispersion binds, as it does a large adsorbed molecule, far too high. The methods' agreement is therefore also counted without it."], "members": [{"member": "AlN", "note": "Its own record lists a doubt. ", "r²SCAN+rVV10": 1.73, "HSE06-D3(BJ)": 1.56, "rev-vdW-DF2": 1.56, "RPBE": 1.54}, {"member": "GaN", "r²SCAN+rVV10": 0.4, "HSE06-D3(BJ)": 0.38, "rev-vdW-DF2": 0.39, "RPBE": 0.39}, {"member": "InN", "note": "The program warned of one of its states in HSE06-D3(BJ).", "r²SCAN+rVV10": 0.25, "HSE06-D3(BJ)": 0.21, "rev-vdW-DF2": 0.25, "RPBE": 0.26}], "agreement": {"margin": 0.03, "all methods but RPBE": {"on_each_member's_sign": {"agree": 3, "disagree": 0}, "on_each_pair's_order": {"agree": 3, "disagree": 0}}, "all methods": {"on_each_member's_sign": {"agree": 3, "disagree": 0}, "on_each_pair's_order": {"agree": 3, "disagree": 0}}, "HSE06-D3(BJ) against r²SCAN+rVV10": {"on_each_member's_sign": {"agree": 3, "disagree": 0}, "on_each_pair's_order": {"agree": 3, "disagree": 0}, "mean_difference": -0.0767, "mean_absolute_difference_as_percent_of_the_mean_size": 9.7, "mean_absolute_difference_in_changes_between_members_as_percent_of_their_mean_size": 10.1}, "rev-vdW-DF2 against r²SCAN+rVV10": {"on_each_member's_sign": {"agree": 3, "disagree": 0}, "on_each_pair's_order": {"agree": 3, "disagree": 0}, "mean_difference": -0.06, "mean_absolute_difference_as_percent_of_the_mean_size": 7.6, "mean_absolute_difference_in_changes_between_members_as_percent_of_their_mean_size": 11.5}, "RPBE against r²SCAN+rVV10": {"on_each_member's_sign": {"agree": 3, "disagree": 0}, "on_each_pair's_order": {"agree": 3, "disagree": 0}, "mean_difference": -0.0633, "mean_absolute_difference_as_percent_of_the_mean_size": 8.8, "mean_absolute_difference_in_changes_between_members_as_percent_of_their_mean_size": 13.5}}}, {"quantity": "the reaction energy, in eV", "methods_and_checks": ["Plane-wave PAW DFT on slabs in the DFT code, with no zero-point terms. A learned potential proposed the structures, r²SCAN+rVV10 converged them, and any other method is a single point on those. This sort of step hasn't been checked against measurements. Where 17 of our saddles' energies from the gas were set against experiments, mostly for small molecules on silicon and metals, r²SCAN+rVV10 was off by 0.38 eV on average (70% of their mean size), and too low in 16. On the same structures the error was 0.30 eV (55%) in rev-vdW-DF2, 0.28 eV (51%) in RPBE. RPBE has no dispersion term, so can put a state that dispersion binds, as it does a large adsorbed molecule, far too high. The methods' agreement is therefore also counted without it."], "members": [{"member": "AlN", "note": "Its own record lists a doubt. ", "r²SCAN+rVV10": -0.42, "HSE06-D3(BJ)": -0.56, "rev-vdW-DF2": -0.44, "RPBE": -0.43}, {"member": "GaN", "r²SCAN+rVV10": -1.64, "HSE06-D3(BJ)": -1.75, "rev-vdW-DF2": -1.63, "RPBE": -1.68}, {"member": "InN", "note": "The program warned of one of its states in HSE06-D3(BJ).", "r²SCAN+rVV10": -1.67, "HSE06-D3(BJ)": -1.8, "rev-vdW-DF2": -1.67, "RPBE": -1.72}], "agreement": {"margin": 0.03, "all methods but RPBE": {"on_each_member's_sign": {"agree": 3, "disagree": 0}, "on_each_pair's_order": {"agree": 2, "disagree": 0, "too_close_to_tell": 1}}, "all methods": {"on_each_member's_sign": {"agree": 3, "disagree": 0}, "on_each_pair's_order": {"agree": 2, "disagree": 0, "too_close_to_tell": 1}}, "HSE06-D3(BJ) against r²SCAN+rVV10": {"on_each_member's_sign": {"agree": 3, "disagree": 0}, "on_each_pair's_order": {"agree": 2, "disagree": 0, "too_close_to_tell": 1}, "mean_difference": -0.127, "mean_absolute_difference_as_percent_of_the_mean_size": 10.2, "mean_absolute_difference_in_changes_between_members_as_percent_of_their_mean_size": 2.4}, "rev-vdW-DF2 against r²SCAN+rVV10": {"on_each_member's_sign": {"agree": 3, "disagree": 0}, "on_each_pair's_order": {"agree": 2, "disagree": 0, "too_close_to_tell": 1}, "mean_difference": -0.00333, "mean_absolute_difference_as_percent_of_the_mean_size": 0.8, "mean_absolute_difference_in_changes_between_members_as_percent_of_their_mean_size": 2.4}, "RPBE against r²SCAN+rVV10": {"on_each_member's_sign": {"agree": 3, "disagree": 0}, "on_each_pair's_order": {"agree": 2, "disagree": 0, "too_close_to_tell": 1}, "mean_difference": -0.0333, "mean_absolute_difference_as_percent_of_the_mean_size": 2.7, "mean_absolute_difference_in_changes_between_members_as_percent_of_their_mean_size": 3.2}}}]}